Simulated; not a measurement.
{"formula": "SrLa2P2N6", "space_group": "P-1", "property": "refractive index and optical absorption", "method": {"name": "r²SCAN by independent particles, moved to HSE06's gap, without excitons, local fields, phonons or spin–orbit coupling", "program": "dft", "known_error": "In our tests on 54 crystals with direct gaps over 1.2 eV, it missed the refractive index measured below the gap by 3% on average, while Abbe numbers were about a quarter too high, and absorption near the edge was often only half the measured."}, "notes": ["Local fields, which are strong in a molecule or a molecular ion, would lower the index most along its bonds, and can halve the birefringence. r²SCAN misplaces the f levels of La, so the transitions from or to them are unreliable.", "The onsets share the error of HSE06's gap. In our tests on 150 semiconductors to which it gave 1 to 4 eV, HSE06 missed the measured gap by 0.3 eV on average, and was up to about 1 eV too narrow in ionic ones.", "The remaining notes are on the crystal's structure and ground state.", "The gap in r²SCAN is typically 20 to 30% too narrow, by our tests."], "values": {"refractive_index_at_long_wavelengths": 2.28, "electronic_permittivity": 5.22, "refractive_index_at_589_nm": 2.38, "refractive_index_at_589_nm_by_polarisation": {"at 58° from c": 2.28, "at 16° from b": 2.41, "at 30° from a": 2.44}, "birefringence_at_long_wavelengths": 0.151, "birefringence_at_589_nm": 0.167, "abbe_number": 18, "onset_of_direct_absorption_at_1_per_μm_eV": 3.45, "onset_above_band_gap_eV": 0.59, "onset_of_direct_absorption_at_10_per_μm_eV": 4.3, "direct_absorption_at_589_nm_per_μm": 0, "efficiency_of_an_ideal_solar_cell_0.5_μm_thick_by_direct_absorption_percent": 1.6}, "structure": {"cell": {"a": 5.476, "b": 5.947, "c": 6.585, "alpha": 112.01, "beta": 95.92, "gamma": 115.81}, "sites": [["Sr", "1a", 0, 0, 0], ["La", "2i", 0.2547, 0.4295, 0.6726], ["P", "2i", 0.3324, 0.7738, 0.2626], ["N", "2i", 0.2044, 0.5124, 0.3176], ["N", "2i", 0.207, 0.9748, 0.3478], ["N", "2i", 0.4708, 0.2094, 0.8932]], "relaxed_in": "r²SCAN", "starting_structure": "a calculated one from the Alexandria database"}, "ground_state": {"method": "r²SCAN", "program": "dft", "energy_above_hull_meV_per_atom": 111, "magnetic_order": "none"}, "notes_on_the_results": {"notes": ["Every transition is moved up by 0.70 eV, which makes the least direct gap 2.86 eV, as in HSE06. That is also its band gap.", "The transition across r²SCAN's least direct gap, at Γ, is weak: its Kane energy 2|p|²/m is 0.02 eV, as a mean over polarisations. The first transition at that point whose mean Kane energy is 1 eV or more lies 2.53 eV higher.", "Direct absorption that is under 1 per μm, but can still matter in a thick piece, begins at the least direct gap of 2.86 eV.", "Some polarisation reaches 1 per μm at 3.34 eV, and at 3.77 eV all of them do, a spread of 0.43 eV. The first polarisation lies at 18° from b and the last at 48° from a, 88° apart.", "Up to 10 eV, the mean ε₂, smoothed by 0.1 eV, has peaks of 6.5 at 5.9 eV and 6.5 at 7.0 eV.", "Sunlight (AM1.5G) offers 2.7 mA/cm² above the band gap of 2.86 eV, of which a film 500 nm thick on a mirror, with no reflection at its front, absorbs 0.7. With only the radiative loss of a perfect absorber with that gap, a film's efficiency would be 1.6%."]}, "run_times": {"this_property": ["HSE06 single point with band energies (11 atoms, 64 k-points, bands at 3 k-points): 17 s on 16 vCPUs (AMD EPYC).", "r²SCAN single point with independent-particle optics (11 atoms, 100 k-points, 101 bands, k·p interpolation between the k-points): 60 s on 4 vCPUs (AMD EPYC).", "r²SCAN single point with independent-particle optics (11 atoms, 100 k-points, 1 k-point for the optics, 46 empty bands): 18 s on 4 vCPUs (AMD EPYC).", "Together these used 9.7 vCPU-minutes."]}}